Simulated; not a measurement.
{"property": "core-level binding energies and their shifts (XPS)", "surface": "bare RuAl(110)", "species": "RuO4 (ruthenium tetroxide), adsorbed whole. Its Ru is bonded to 2 Al and 2 Ru of the surface; 4 of its O are each bonded to 1 Al and 2 Ru of the surface.", "structure_from": "r²SCAN+rVV10 in our DFT code relaxed it, after a search with a learned potential. It's the lowest structure found in which the adsorbate stays whole, but the search also met a lower product of a reaction. In that functional it lies at -6.37 eV from the clean slab and the free adsorbate.", "series": ["Core levels after adsorption of compounds of Ru on bare RuAl(110), changing the ligands", "Core levels after adsorption of RuO4 on bare silicides and aluminides, changing the compound"], "slab": "The slab was cut from the bulk crystal, with 4 atomic layers. The lowest 2 are held at the bulk's places. Here its cell has 33 Ru, 32 Al and 4 O in all, on 1.00 nm², which makes 1.00 of the added species per nm².", "definition": "A binding energy is the energy that takes one electron out of that atom's core shell, with the other electrons relaxed and the nuclei held, as in the main line of an X-ray photoelectron spectrum (XPS). It counts from the Fermi level. For a shift from a gas, the clean face's work function is added. A shift is this line less the other, so that a positive one is a higher binding energy. Its initial-state part is the change in the depth of the shell's Kohn–Sham level without a hole, and its final-state part is the rest, which is negative where the hole is better screened. Satellites, multiplets and vibrations are left out.", "method": "Plane-wave PAW DFT in VASP 6.6.1, in r²SCAN, RPBE and PBEsol, all on that one structure, with a cutoff of 450 eV, real-space projectors, Gaussian smearing of 0.15 eV, a Γ-centred 3×3 mesh, and the Coulomb kernel cut off across the vacuum. The PAW files are Ru, Al_GW and O. Each energy is the difference of two self-consistent total energies, with and without the hole (ΔSCF). The hole is spherical and has no spin, and the rest of the core is frozen. The runs have no spin. The electron goes to the Fermi level. Our own classical correction, for a charge and its mirror image with the calculated dipole, takes out the repulsion of the hole's periodic images. Charges are Bader's, from critic2, and count the hole's own. They're only a rough guide to a shift, since a hole makes its atom's basin swell, and the border between two atoms of one element moves easily. So a species' gain of Bader electrons overstates what the hole draws from the slab, most of all where its atom is bonded to the surface. A bond here is a distance within about 0.4 Å of the sum of two covalent radii.", "scale": "The calculation gives only differences, so each functional is made to match one measured line of each element, which no shift depends on: Ru 3d5/2 at 280 eV from the Fermi level in ruthenium (as given by the X-Ray Data Booklet); O 1s at 539.9 eV in H2O gas (as given by Ozaki et al., 2016); Al 2p3/2 at 72.7 eV from the Fermi level in aluminium (as given by Preobrajenski et al., 2021).", "known_errors": "Our lab check was on faces of metals, clean and with atoms or small molecules. r²SCAN missed 19 measured shifts of the substrate's own top atoms by 0.07 eV on average, or 20% of their mean size (RPBE by 0.06 eV and PBEsol by 0.06 eV), and by 0.1 at most, and had the right sign in 15 of the 15 of 0.2 eV or more. It missed 34 binding energies by 0.20 eV on average, or 0.05% (RPBE by 0.26 eV and PBEsol by 0.27 eV), and by 0.7 at most. In a change of those from one species or surface to another it missed by 0.29 eV, or 23% of the changes' mean size. That met our own marks. It had no case like this one, with such a species on this sort of substrate, so these values' errors may be larger. A transition metal's own line in a compound is less sure: r²SCAN missed 6 measured shifts of Ti, Cr, Fe and Co between gases by 0.45 eV on average, or 18% (HSE06 by 0.30 eV). The scale of Ru and Al is set in a metallic crystal, and carries over to other materials less well. On such scales r²SCAN's binding energies of gases were off from measurements by -0.1 to +0.1 eV for Sn, -1.2 to -0.3 eV for Ti, -1.1 to -0.3 eV for Cr, +0.3 to +0.4 eV for Fe and +0.2 to +0.9 eV for Co (at most 0.3%), and no other element was tested. A distance between such a line and another element's has that error too, and shifts between like compounds should be surer. On the molecules by which we chose the PAW files, r²SCAN's shifts differed on average from those of all-electron PySCF, whose whole core relaxes, by 0.34 eV for Ru (5%; 3 molecules; 0.07 eV in the final-state part alone), 0.03 eV for O (2%; 8 molecules; 0.05 eV in the final-state part alone) and 0.15 eV for Al (6%; 6 molecules; 0.09 eV in the final-state part alone). In tests on Al, Cu or Ru, a line moved by 0.02 eV on average and 0.07 at most with the holes twice as far apart, at the same coverage (6 holes, in PBEsol); by 0.01 eV on average and 0.02 at most with a finer k-mesh (6 holes, in PBEsol); by 0.04 eV on average and 0.14 at most with a cutoff of 600 eV and exact projectors (6 holes, in r²SCAN). At the top of a tall species the holes' distance moved one by 0.11 eV. No thicker slab of a metal was tested. No shift of a surface species from a free molecule was checked against measurements, and such a one also has the error of the face's vacuum level. The lines are for this coverage, and include the field of the species in the other cells. In three PBEsol tests outside metals, a quarter of the coverage moved a line by 0.14 to 0.37 eV, or 14 to 27% of the species' change to the vacuum level. A line also depends on its structure: bonds 0.02 Å shorter moved one molecule's Hf 4f by 0.22 eV.", "doubts_on_the_structure": ["It counts as whole, but has 4 Ru–O bonds stretched by over 18%, and so has gone part of the way to a reaction."], "substrate": {"about": "Its own lines are of a hole in a supercell of 128 atoms of the bulk crystal, at the slab's calculated lattice. The scales' crystals have lattices of their own, so even a pure metal's line can differ a little from the one that sets its scale.", "binding_energy_eV": {"Ru 3d5/2": {"r²SCAN": 278.67, "RPBE": 278.71, "PBEsol": 278.68}, "Al 2p3/2": {"r²SCAN": 71.62, "RPBE": 71.71, "PBEsol": 71.67}}, "clean_face's_work_function_eV": {"r²SCAN": 4.75, "RPBE": 4.58, "PBEsol": 4.8}, "work_function_with_the_species_in_r²SCAN_eV": 4.97}, "lines": [{"line": "Ru 3d5/2", "atom": "Ru1", "which_is": "Ru in RuO4, bonded to 4 O, and to 2 Al and 2 Ru of the surface", "atoms_like_it_with_itself": 1, "bond_lengths_ang": {"O": [2.05, 2.05, 2.05, 2.05], "surface Al": [2.34, 2.34], "surface Ru": [2.62, 2.62]}, "height_over_the_clean_face's_outermost_heavy_atom_ang": 1.5, "binding_energy_eV": {"r²SCAN": 279.58, "RPBE": 279.56, "PBEsol": 279.55}, "shifts": [{"from": "the substrate's own line", "eV": {"r²SCAN": 0.92, "RPBE": 0.85, "PBEsol": 0.86}, "initial-state_part_in_r²SCAN_eV": 1.11, "final-state_part_in_r²SCAN_eV": -0.19}, {"from": "free RuO4's Ru bonded to 4 O", "eV": {"r²SCAN": -11.32, "RPBE": -10.74, "PBEsol": -10.5}, "initial-state_part_in_r²SCAN_eV": -6.95, "final-state_part_in_r²SCAN_eV": -4.37}], "in_r²SCAN": {"bader_charge_without_and_with_the_hole_e": [0.5, 0.27], "species'_gain_of_bader_electrons_with_the_hole": 1.07, "correction_for_the_hole's_images_already_included_eV": 0.0}}, {"line": "O 1s", "atom": "O2", "which_is": "O in RuO4, bonded to Ru, and to Al and 2 Ru of the surface", "atoms_like_it_with_itself": 4, "bond_lengths_ang": {"Ru": [2.05], "surface Al": [2.02], "surface Ru": [2.08, 2.11]}, "height_over_the_clean_face's_outermost_heavy_atom_ang": 1.4, "binding_energy_eV": {"r²SCAN": 530.11, "RPBE": 530.22, "PBEsol": 530.46}, "shifts": [{"from": "free RuO4's O bonded to Ru", "eV": {"r²SCAN": -4.47, "RPBE": -4.36, "PBEsol": -4.16}, "initial-state_part_in_r²SCAN_eV": -1.25, "final-state_part_in_r²SCAN_eV": -3.22}], "in_r²SCAN": {"bader_charge_without_and_with_the_hole_e": [-1.06, -0.75], "species'_gain_of_bader_electrons_with_the_hole": 0.79, "correction_for_the_hole's_images_already_included_eV": 0.0}}, {"line": "Ru 3d5/2", "atom": "Ru3", "which_is": "surface Ru bonded to 6 Al and 4 Ru, and to 2 O and Ru of the species", "atoms_like_it_with_itself": 2, "bond_lengths_ang": {"Al": [2.58, 2.58, 2.67, 2.67, 2.77, 2.78], "Ru": [2.93, 2.94, 2.98, 3.06], "species O": [2.11, 2.11], "species Ru": [2.62]}, "height_over_the_clean_face's_outermost_heavy_atom_ang": 0.1, "binding_energy_eV": {"r²SCAN": 279.47, "RPBE": 279.46, "PBEsol": 279.43}, "shifts": [{"from": "the substrate's own line", "eV": {"r²SCAN": 0.8, "RPBE": 0.75, "PBEsol": 0.75}, "initial-state_part_in_r²SCAN_eV": 0.99, "final-state_part_in_r²SCAN_eV": -0.19}], "in_r²SCAN": {"bader_charge_without_and_with_the_hole_e": [-0.77, -0.8], "correction_for_the_hole's_images_already_included_eV": 0.0}}, {"line": "Al 2p3/2", "atom": "Al4", "which_is": "surface Al bonded to 6 Ru and 3 Al, and to 2 O and Ru of the species", "atoms_like_it_with_itself": 2, "bond_lengths_ang": {"Ru": [2.42, 2.49, 2.49, 2.58, 2.77, 2.78], "Al": [2.8, 2.93, 2.93], "species O": [2.01, 2.02], "species Ru": [2.34]}, "height_over_the_clean_face's_outermost_heavy_atom_ang": -0.1, "binding_energy_eV": {"r²SCAN": 72.65, "RPBE": 72.67, "PBEsol": 72.6}, "shifts": [{"from": "the substrate's own line", "eV": {"r²SCAN": 1.04, "RPBE": 0.96, "PBEsol": 0.93}, "initial-state_part_in_r²SCAN_eV": 0.95, "final-state_part_in_r²SCAN_eV": 0.09}], "in_r²SCAN": {"bader_charge_without_and_with_the_hole_e": [2.14, 1.26], "correction_for_the_hole's_images_already_included_eV": 0.0}}, {"line": "Ru 3d5/2", "atom": "Ru5", "which_is": "surface Ru bonded to 6 Al and 4 Ru, and to O of the species", "atoms_like_it_with_itself": 4, "bond_lengths_ang": {"Al": [2.49, 2.5, 2.6, 2.6, 2.66, 2.66], "Ru": [2.94, 2.99, 3.01, 3.07], "species O": [2.08]}, "height_over_the_clean_face's_outermost_heavy_atom_ang": 0.1, "binding_energy_eV": {"r²SCAN": 278.95, "RPBE": 278.96, "PBEsol": 278.94}, "shifts": [{"from": "the substrate's own line", "eV": {"r²SCAN": 0.28, "RPBE": 0.25, "PBEsol": 0.26}, "initial-state_part_in_r²SCAN_eV": 0.42, "final-state_part_in_r²SCAN_eV": -0.14}], "in_r²SCAN": {"bader_charge_without_and_with_the_hole_e": [-1.4, -1.29], "correction_for_the_hole's_images_already_included_eV": 0.0}}], "agreement_of_the_functionals": {"shifts_whose_sign_they_agree_on": 6, "shifts_whose_sign_they_disagree_on": 0, "their_mean_span": "0.23 eV, or 7% of the shifts' mean size"}, "clean_face's_top_atoms'_binding_energies_in_r²SCAN_eV": ["Ru bonded to 6 Al and 4 Ru, 0.0 Å deep: 278.53", "Al bonded to 6 Ru and 4 Al, 0.0 Å deep: 71.71", "Al bonded to 8 Ru and 6 Al, 2.1 Å deep: 71.68", "Ru bonded to 8 Al and 6 Ru, 2.1 Å deep: 278.81"], "structure": {"about": "In Å, with z along the outward normal. The atoms with lines are numbered, and the rest of the species and the slab's nearest atoms follow.", "cell_ang": [[11.907, 0.0, 0.0], [-5.954, 8.42, 0.0], [0.0, 0.0, 18.0]], "atoms": ["Ru1 0.00 0.00 0.00", "O2 1.50 -1.39 -0.17", "Ru3 0.00 2.19 -1.43", "Al4 -1.69 0.00 -1.61", "Ru5 -2.94 -2.15 -1.47", "O -1.50 1.39 -0.17", "O 1.50 1.39 -0.17", "O -1.50 -1.39 -0.17", "Al 1.69 0.00 -1.61", "Ru -2.93 2.15 -1.47", "Ru 2.93 -2.15 -1.47", "Ru 2.94 2.15 -1.47", "Ru 0.00 -2.19 -1.43", "Ru -2.99 0.00 -3.65", "Al -4.48 -4.12 -1.59", "Ru 0.00 0.00 -3.57", "Al -1.48 4.30 -1.59", "Al -1.50 -2.11 -3.64", "Al -1.48 -4.30 -1.59", "Al -4.47 -2.11 -3.64", "Al -4.49 0.01 -1.57", "Al -1.50 2.11 -3.64", "Al 1.50 2.11 -3.64", "Ru 0.00 4.19 -3.64", "Ru -2.98 -4.21 -3.63", "Ru -5.95 -2.08 -1.56", "Al -4.48 4.12 -1.59", "Al 1.50 -2.11 -3.64", "Al -7.42 -0.01 -1.57"]}, "run_times": ["the ground state of a slab in VASP, in PBEsol and then RPBE and then r²SCAN (69 atoms): 763 s on 16 vCPUs (AMD EPYC).", "a core hole of a slab in VASP, in PBEsol and then RPBE and then r²SCAN, 5 runs (69 atoms): 794 to 1,146 s each on 16 vCPUs (AMD EPYC, Intel Xeon)."]}